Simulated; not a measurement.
{"formula": "La21Fe8C12Bi7", "space_group": "Fm-3m", "property": "electric field gradients and quadrupole couplings", "method": {"name": "r²SCAN", "program": "dft", "known_error": "In our tests on 74 crystals, none a known magnet or with a U, 83 quadrupole couplings lay typically 10% from the measured ones, but small ones can be far off, and in four salts with nearly degenerate d orbitals Fe's Mössbauer splittings were mostly 1.6 to 3 times too large."}, "notes": ["The gradients are for atoms at rest. Vzz is the tensor's principal value of largest size. A coupling is the size of eQVzz/h, for the isotope's tabulated quadrupole moment Q (Stone, IAEA, INDC(NDS)-0833, 2021, and for Bi arXiv:2503.19488). A site's number counts its element's sites in the structure's order. The gradients are calculated with harder PAW data than usual, which can change the gradients at elements other than Bi by about a tenth.", "Spin–orbit coupling is left out, which can move the gradients at and beside Bi. In our tests it moved some heavy elements' by next to nothing, and Bi's in Bi₂Se₃ by over half.", "The remaining notes are on the crystal's structure and ground state.", "r²SCAN can give a metal moments that are too large, or that the real one lacks, and can choose the wrong order."], "caution": "Some of these results are doubtful; see the notes after them.", "structure": {"cell": {"a": 16.647}, "sites": [["La", "4a", 0, 0, 0], ["La", "32f", 0.1389, 0.1389, 0.1389], ["La", "48i", 0.5, 0.1716, 0.1716], ["Fe", "32f", 0.3052, 0.3052, 0.3052], ["C", "48g", 0.1068, 0.25, 0.25], ["Bi", "4b", 0.5, 0.5, 0.5], ["Bi", "24e", 0.207, 0, 0]], "relaxed_in": "r²SCAN", "starting_structure": "a measured one from the Crystallography Open Database"}, "values": {"sites": {"La1": {"Vzz_1e21_V_per_m2": 1.56, "asymmetry": 0.0, "isotope": "139La", "quadrupole_coupling_size_MHz": 7.76, "highest_NQR_line_MHz": 1.66}, "La2": {"Vzz_1e21_V_per_m2": -6.17, "asymmetry": 0.04, "isotope": "139La", "quadrupole_coupling_size_MHz": 30.7, "highest_NQR_line_MHz": 6.58}, "La3": {"Vzz_1e21_V_per_m2": 7.8, "asymmetry": 0.85, "isotope": "139La", "quadrupole_coupling_size_MHz": 38.9, "highest_NQR_line_MHz": 7.67}, "Fe": {"Vzz_1e21_V_per_m2": 5.1, "asymmetry": 0.3}, "C": {"Vzz_1e21_V_per_m2": -1.25, "asymmetry": 0.2}, "Bi1": {"Vzz_1e21_V_per_m2": -0.08, "asymmetry": 0.0, "Vzz_axis": "along ⟨100⟩", "isotope": "209Bi", "quadrupole_coupling_size_MHz": 0.857, "highest_NQR_line_MHz": 0.143}, "Bi2": {"Vzz_1e21_V_per_m2": 5.76, "asymmetry": 0.0, "Vzz_axis": "along ⟨100⟩ (towards a neighbouring La)", "isotope": "209Bi", "quadrupole_coupling_size_MHz": 58.8, "highest_NQR_line_MHz": 9.8}}}, "ground_state": {"method": "r²SCAN", "program": "dft", "energy_above_hull_meV_per_atom": 0, "magnetic_order": "antiferromagnetic"}, "notes_on_the_results": {"notes": ["At Bi1, a coarser mesh of k-points changes the gradient by 8%.", "By Löwdin's projections, Bi1's p orbital along the axis of Vzz holds 1.36 electrons, and the two across it 1.36 each on average; Bi2's p orbital along the axis of Vzz holds 1.31 electrons, and the two across it 1.31 each on average. These counts move charge from anions to cations, so they compare only between sites with like neighbours, and to about 0.03 electron. In our tests an imbalance of under 0.2 electron followed the gradient poorly.", "The structure's symmetry would allow no gradient at Bi1, but the magnetic order, or a distortion too slight to be shown, breaks that symmetry.", "At La1, La2, La3, Fe and C, a coarser mesh of k-points may change the gradient by up to a quarter, or by 0.04 × 10²¹ V/m² where it is small.", "The gradients are those of the magnetic state, whose order, uneven filling of the orbitals or slight distortion can give a site a gradient or an asymmetry that the structure's symmetry forbids. Where it makes a site's atoms differ, the largest is given. Vzz runs from +3.58 to +5.76 at Bi2 and from −1.25 to −1.07 at C. An NQR line leaves out the hyperfine field of that order, which would split it.", "Where the asymmetry is near 1, Vzz's sign and axis say little.", "The remaining notes are on the crystal's structure and ground state.", "In its magnetic order, a distortion shifts atoms by up to 0.02 Å, which is averaged out in the structure that is given."]}, "run_times": {"this_property": ["r²SCAN single point with electric field gradients, 2 runs (96 atoms, spin-polarised, 800 eV cutoff): 10 min (75 k-points) and 21 min (36 k-points) on 32 vCPUs.", "r²SCAN single point (96 atoms, 54 k-points, spin-polarised): 15 min on 32 vCPUs (AMD EPYC).", "Together these used 25 vCPU-hours."]}}